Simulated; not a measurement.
{"formula": "Ni2(SO4)3", "space_group": "C2/c", "property": "orbital make-up of the electronic states", "method": {"name": "r²SCAN+U (U = 2.4 eV on Ni), with Löwdin's projections of the states", "program": "our DFT code", "known_error": "In our tests on eleven compounds of Cr to Ni, VASP's U, which acts on other orbitals than our DFT code's, gave the d states 1 to 9 points more of the valence edge, in one made the lowest empty state another band's, and moved the d states' centre up by up to 0.4 eV and the anion's p down by up to 0.6 in the five where those were compared, while another choice of orbitals often changes a share by 10 to 60% of itself."}, "notes": ["Our DFT code projects the states on free atoms' orbitals, made orthogonal by Löwdin's method, and our own script averages over energy, so counts and shares are approximate.", "A shell's centre is the mean energy of the middle 80% of its filled states, over all its element's atoms, and its marks are the means around their 10% and 90% points. Its count includes its share of the bonds, so a formally empty shell has one too.", "What a shell has below the lowest energy that is counted, as in the 2s bands of N, O and F, is left out, so its count can be short.", "Energies are from the Fermi level, and states are counted down to −12 eV. A shell may have gaps between its marks, so its centre is a mean and needn't be a level. Weight in a distant band can pull a mark far out, and the centre too.", "The U lowers the filled states of the shell that it acts on and raises the empty ones, so these figures depend on its size.", "Densities of states are of both spins, and are converged to about 5%, except beside narrow peaks and in dips. Those at the Fermi level are averaged over about 0.1 eV, so beside a steep edge they take in its tail.", "The rest of the states lies in shells that aren't named, such as most elements' outer s, or in no orbital, as between the atoms. Most metals' empty p shells aren't projected on, so their neighbours' counts and shares take in part of that weight.", "The remaining notes are on the crystal's structure and ground state.", "r²SCAN+U can choose the wrong magnetic order, or give one to a crystal that really has none."], "caution": "The crystal's structure or ground state is in some doubt; see the notes after the results.", "values": {"filled_shells": {"Ni 3d": {"electrons_per_atom": 8.1, "centre_eV": -2.77, "lower_mark_eV": -5.4, "upper_mark_eV": -1.1}, "S 3p": {"electrons_per_atom": 1.2, "centre_eV": -6.33, "lower_mark_eV": -7.6, "upper_mark_eV": -3.1}, "O 2p": {"electrons_per_atom": 4.8, "centre_eV": -3.26, "lower_mark_eV": -7.5, "upper_mark_eV": -0.5}}, "states_at_the_fermi_level_per_eV_per_atom": 0.27, "mean_states_per_eV_per_atom_in_ranges_from_the_fermi_level": {"−1.5 to 0 eV": 0.67, "−0.3 to 0 eV": 0.76, "0 to 0.3 eV": 0.26, "0 to 1.5 eV": 0.078}, "shares_at_the_fermi_level_percent": {"O 2p": 91, "Ni 3d": 8, "the rest": 1}, "states_at_the_fermi_level_per_eV_per_atom_of_its_element": {"Ni 3d": 0.18, "S 3p": 0.003, "O 2p": 0.35}}, "structure": {"cell": {"a": 12.676, "b": 7.915, "c": 8.786, "beta": 114.26}, "sites": [["Ni", "8f", 0.1265, 0.2514, 0.0183], ["S", "4e", 0, 0.0758, 0.25], ["S", "8f", 0.1465, 0.3665, 0.6716], ["O", "8f", 0.0217, 0.3711, 0.6191], ["O", "8f", 0.0744, 0.182, 0.1989], ["O", "8f", 0.0731, 0.0346, 0.8895], ["O", "8f", 0.1913, 0.4688, 0.1471], ["O", "8f", 0.1803, 0.2417, 0.5769], ["O", "8f", 0.2026, 0.3296, 0.8558]], "relaxed_in": "r²SCAN+U (U = 2.4 eV on Ni)", "starting_structure": "a calculated one from the Materials Project"}, "ground_state": {"method": "r²SCAN+U", "program": "our DFT code", "energy_above_hull_meV_per_atom": 127, "magnetic_order": "antiferromagnetic", "kind_of_order_is_decided_in_this_method": false}, "notes_on_the_results": {"notes": ["Within 1.5 eV of the Fermi level the density of states, per eV and atom and averaged over about 0.1 eV, is highest (0.92) at −0.20 eV. It stays above half of that from −1.33 to −0.03 eV. Within 1.5 eV of the Fermi level it is lowest (0.000) at the upper end of that range.", "The remaining notes are on the crystal's structure and ground state.", "The crystal's relaxation moved far from the starting structure.", "Another structure of this formula, one from the Materials Project in space group R-3, lies 47 meV per atom below the crystal.", "The magnetic order is undecided, since the lowest states are too close to rank with confidence.", "The electrons with a U may settle in several states, and this is the lowest that a search found in this cell.", "The crystal comes out as a metal with its U, which suits insulators: a U favours moments, and an order of charges or orbitals that would open a gap can be missed."]}, "run_times": {"this_property": ["Our DFT code, r²SCAN+U single point with density of states (68 atoms, 75 k-points, 432-point k-mesh for the density of states, spin-polarised): 7.7 min on 16 vCPUs (AMD EPYC)."]}}